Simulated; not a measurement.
{"formula": "DyMoO4Cl", "space_group": "C2/m", "property": "point defect", "of": {"defect": "interstitial O"}, "method": {"name": "r²SCAN supercell at one k-point, searched from several starting structures in PBEsol, corrected for its size, and set against HSE06's band edges", "program": "VASP 6.6.1, with our DFT code for the band edges and the permittivity, and pydefect 0.10.1 for the correction"}, "notes": ["Charges from +2 to −2 were calculated, in a supercell of 56 atoms whose images lie 9.9 Å apart. There, at one mean-value k-point, away from Γ, VASP relaxed 16 defect structures with PBEsol, and then, with r²SCAN, the best at each charge that the defect held. A relaxation stops, often at its first step in the second functional, once it is predicted to gain under 4 meV more in the first or 8 meV in the second, and that gain is counted. One that runs out of steps may have up to 50 meV left. The size correction (after Kumagai and Oba) uses a static permittivity of 8.2 to 9.9 by axis.", "Aligned by the mean electrostatic potential, HSE06's valence-band top lies 0.52 eV below r²SCAN's, and its conduction-band bottom 0.34 eV above r²SCAN's, whose gap is 2.95 eV with the supercell's settings. The 4f electrons of Dy are held in the core, so any band edge, level or trapping that they would bring is left out. Unless it is said below, a deep level stays put while those edges move, so its depth changes by that edge's shift.", "The remaining notes are on the crystal's structure and ground state.", "Dy is calculated as trivalent, with its 4f electrons held in the core, so their moment and levels are left out. Its PAW file is pslibrary's, regenerated with an added f projector that was set by agreement with VASP.", "The gap in r²SCAN is usually too narrow, but the 4f levels that are left out, above all Pr's and Tb's, can really lie inside a wide gap, and make the real one narrower still."], "caution": "Some of these results are doubtful; see the notes after them.", "values": {"host_band_gap_eV": 3.8, "stable_charges": [2, 1, 0, -2], "transition_levels": [{"charges": "+2/+1", "above_valence_band_eV": 0.54, "below_conduction_band_eV": 3.26}, {"charges": "+1/0", "above_valence_band_eV": 0.91, "below_conduction_band_eV": 2.89}, {"charges": "0/-2", "above_valence_band_eV": 1.91, "below_conduction_band_eV": 1.89}], "formation_energy_with_fermi_level_at_valence_band_top_eV": {"+2": 1.67, "+1": 2.21, "0": 3.12, "-1": 5.5, "-2": 6.94}, "formation_energy_with_fermi_level_in_mid_gap_eV": 3.12, "growth_for_these_energies": {"favours_the_defect": "most", "chemical_potentials_from_elements_at_0_K_eV": {"O": -1.76}, "in_equilibrium_with": ["Cl₂ gas at 1000 K and 1 bar", "solid Dy₂Mo₃O₁₂ from the Materials Project", "solid Dy₂MoO₆ from the Materials Project"]}, "opposite_growth": {"chemical_potentials_from_elements_at_0_K_eV": {"O": -2.51}, "in_equilibrium_with": ["solid MoO₂ from the Materials Project", "solid DyOCl from the Materials Project"], "adds_to_formation_energy_eV": 0.76}, "unpaired_electrons": {"+2": 0, "+1": 1, "0": 0, "-2": 0}, "capture_of_a_carrier": {"charge_before": -1, "captures": "electron", "zero_phonon_line_eV": 2.37, "relaxation_energy_eV": 1.73, "mean_phonon_energy_meV": 56, "huang_rhys_factor": 30.7, "classical_barrier_to_nonradiative_capture_eV": 0.06, "emission_peak_if_radiative_eV": null, "emission_width_at_300_K_eV": null}}, "structure": {"cell": {"a": 10.223, "b": 7.224, "c": 6.82, "beta": 107.25}, "sites": [["Dy", "4i", 0.2229, 0, 0.1105], ["Mo", "4i", 0.3625, 0, 0.7315], ["O", "4i", 0.2953, 0, 0.4654], ["O", "4i", 0.4584, 0, 0.2007], ["O", "8j", 0.1997, 0.3106, 0.1529], ["Cl", "4i", 0.0092, 0, 0.7636]], "relaxed_in": "r²SCAN", "starting_structure": "a calculated one from the Materials Project"}, "ground_state": {"method": "r²SCAN", "program": "our DFT code", "energy_above_hull_meV_per_atom": 0, "magnetic_order_without_4f_moments": "none"}, "notes_on_the_results": {"notes": ["The level (0/−2) takes more than one electron at once (negative U), and there the charge −1 lies 0.48 eV higher.", "At a charge of −2, it has 1 Mo at 1.79 Å and 1 Dy at 2.25 Å, and one Cl atom has moved 0.7 Å away from it. At a charge of 0, it has 1 Cl at 1.65 Å. At a charge of +1, with one unpaired electron and 65% of the atoms' spin on one O, it has 1 Cl at 1.59 Å. At a charge of +2, it has 2 Cl at 1.70 to 1.76 Å, and one Cl atom has moved 1.6 Å off its site.", "The competing phases have Dy only as trivalent, so a real phase with another valence could raise the defect's least cost. From its element at 0 K, whatever else that would form, it costs 1.76 eV less.", "At a charge of −1 the defect can capture an electron from the conduction-band bottom, which frees 2.37 eV. The atoms then move, by 4.2 amu^½ Å in mass-weighted distance, and give 1.73 eV to phonons, so the emission peaks at 0.64 eV. Of that relaxation, 0.42 eV is the correction for the cell's size, mostly for the ions' polarisation beyond it. The motion and its forces are only those within the cell. By the forces that set off that motion, the phonons' mean energy is 56 meV, and so the Huang–Rhys factor is 31. That makes the band 0.73 eV wide at half its height in the cold, and 0.82 eV at 300 K. The two states' parabolas cross 0.06 eV up, which is the classical barrier to capture without light. Any error in HSE06's gap passes into these energies. This capture is at the level (−1/−2), 1.43 eV above the valence-band top and 2.37 eV below the conduction-band bottom. That isn't among the levels above, since the state at a charge of −1 misses being stable by 0.48 eV where it comes nearest. In that state, with one unpaired electron and 59% of the atoms' spin on one O, it has 1 Mo at 2.01 Å, 1 Dy at 2.30 Å, 1 O at 2.35 Å and 1 Cl at 2.38 Å. Stiff modes rule the phonons' mean energy, so the Huang–Rhys factor is a lower bound. By these energies so much of what the capture frees goes to phonons that it would hardly give light, so its peak and width are only for information. The electron is taken from its band's edge, though by this method it first traps itself in this crystal, by 0.74 eV, which would lower the zero-phonon line by as much. In our tests in GaN, this method's emission peaks were 0.15 to 0.9 eV too low.", "Cl₂ and O₂ are taken as no richer than at 1000 K and 1 bar, and all else is at 0 K. With the Fermi level less than 0.33 eV below the conduction-band bottom its energy is below zero, so it would form until it had pushed the Fermi level back.", "By this method, the last hole at a charge of +2 and +1 is bound hardly more deeply, if at all, than one that traps itself in the perfect crystal, which gains 0.85 eV with its self-interaction avoided. So it may belong or pass to the host, and those charges may not be stable. Each charge's spin was chosen at a k-point that splits degenerate levels, and in PBEsol unless another came close there, so a higher one may be the true one. Only its likeliest places were calculated, so a lower one may have been missed. Only the nearest neighbours are listed, so longer bonds may be left out. In such a compound of Mo, HSE06's gap may be too wide as well as too narrow, and the levels' depths err with it. The edges' error also passes into the formation energies of charged states, and of those with a shallow or localised carrier."], "on_the_method": {"known_error": "This sort of defect wasn't checked systematically, but donors' levels deeper than 0.1 eV were 0.4 eV from measured ones on average, and anion vacancies' 0.6 eV; formation energies were 0.5 eV off for Schottky and Frenkel pairs, nearly all in halides, and a like calculation of neutral oxygen vacancies was 0.8 eV off."}}, "run_times": {"this_property": ["Our DFT code, r²SCAN single point (14 atoms, 48 k-points): 18 s on 4 vCPUs (Intel Xeon).", "Our DFT code, HSE06 single point with band energies (14 atoms, 48 k-points, bands at 5 k-points): 2.0 min on 16 vCPUs (Intel Xeon).", "Our DFT code, r²SCAN single point with band energies (14 atoms, 84 k-points, bands at 4 k-points): 22 s on 4 vCPUs (Intel Xeon).", "Our DFT code, r²SCAN DFPT Γ-point phonons, permittivity and Born charges with their ground state (14 atoms, 48 k-points): 9.4 min on 16 vCPUs (Intel Xeon).", "pydefect, finite-size charge corrections, 17 runs: 2 to 3 s each on 4 vCPUs, summing to 38 s.", "Its runs, timed or not, include those on the perfect crystal, and any on an element, but not those behind its hull of competing phases."]}}